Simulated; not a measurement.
{"formula": "LaTcNiSi2", "space_group": "I-4m2", "property": "orbital make-up of the electronic states", "method": {"name": "r²SCAN, with Löwdin's projections of the states", "program": "our DFT code", "known_error": "In our tests on 61 crystals, our DFT code and VASP agreed within 0.05 eV on a centre and 1 point on a share nine times in ten, but another choice of orbitals often changes a share by 10 to 60% of itself, and typically moves a centre by 0.1 eV, or by 0.3 for an early metal's d and 0.7 for a metal's p."}, "notes": ["Our DFT code projects the states on free atoms' orbitals, made orthogonal by Löwdin's method, and our own script averages over energy, so counts and shares are approximate.", "A shell's centre is the mean energy of the middle 80% of its filled states, over all its element's atoms, and its marks are the means around their 10% and 90% points. Its count includes its share of the bonds, so a formally empty shell has one too.", "Energies are from the Fermi level, and states are counted down to −12 eV, or −17 for La 5d and Si 3p. A shell may have gaps between its marks, so its centre is a mean and needn't be a level. Weight in a distant band can pull a mark far out, and the centre too.", "Densities of states are of both spins, and are converged to about 5%, except beside narrow peaks and in dips. Those at the Fermi level are averaged over about 0.1 eV, so beside a steep edge they take in its tail.", "The rest of the states lies in shells that aren't named, such as most elements' outer s, or in no orbital, as between the atoms. Most metals' empty p shells aren't projected on, so their neighbours' counts and shares take in part of that weight.", "The d shell of La is wide enough to take in part of the neighbours' states, so its weight in the filled states and at the Fermi level can be too high.", "The f shell of La is empty in the free atom, so its count is mixed in from other states, and its weight in the filled states and at the Fermi level depends much on the projection."], "structure": {"cell": {"a": 4.111, "c": 10.273}, "sites": [["La", "2a", 0, 0, 0], ["Tc", "2c", 0, 0.5, 0.25], ["Ni", "2d", 0, 0.5, 0.75], ["Si", "4e", 0, 0, 0.3653]], "relaxed_in": "r²SCAN", "starting_structure": "a calculated one from the Open Quantum Materials Database"}, "values": {"filled_shells": {"La 5d": {"electrons_per_atom": 2.2, "centre_eV": -2.85, "lower_mark_eV": -7.9, "upper_mark_eV": -0.3}, "La 4f": {"electrons_per_atom": 0.2, "centre_eV": -2.03, "lower_mark_eV": -5.3, "upper_mark_eV": -0.3}, "Tc 4d": {"electrons_per_atom": 6.4, "centre_eV": -2.31, "lower_mark_eV": -5.0, "upper_mark_eV": -0.6}, "Ni 3d": {"electrons_per_atom": 8.8, "centre_eV": -2.34, "lower_mark_eV": -3.7, "upper_mark_eV": -1.3}, "Si 3p": {"electrons_per_atom": 2.9, "centre_eV": -3.31, "lower_mark_eV": -6.0, "upper_mark_eV": -1.2}}, "states_at_the_fermi_level_per_eV_per_atom": 0.69, "mean_states_per_eV_per_atom_in_ranges_from_the_fermi_level": {"−1.5 to 0 eV": 0.67, "−0.3 to 0 eV": 0.58, "0 to 0.3 eV": 0.48, "0 to 1.5 eV": 0.58}, "shares_at_the_fermi_level_percent": {"La 5d": 28, "Tc 4d": 28, "Si 3p": 19, "Ni 3d": 9, "La 4f": 3, "the rest": 12}, "states_at_the_fermi_level_per_eV_per_atom_of_its_element": {"La 5d": 0.98, "La 4f": 0.093, "Tc 4d": 0.98, "Ni 3d": 0.32, "Si 3p": 0.33}}, "ground_state": {"method": "r²SCAN", "program": "our DFT code", "energy_above_hull_meV_per_atom": 0, "magnetic_order": "none"}, "notes_on_the_results": {"notes": ["Within 1.5 eV of the Fermi level the density of states, per eV and atom and averaged over about 0.1 eV, is highest (1.18) at −1.05 eV. It stays above half of that from −1.28 to −0.83 eV. Within 1.5 eV of the Fermi level it is lowest (0.38) at −0.25 eV."]}, "run_times": {"this_property": ["Our DFT code, r²SCAN single point with density of states (5 atoms, 9×9×9 k-mesh, 17×17×17 k-mesh for the density of states): 75 s on 4 vCPUs (Intel Xeon)."]}}